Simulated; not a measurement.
{"formula": "CaFe2Ge3", "space_group": "Cmcm", "property": "Bader charges", "method": {"name": "r²SCAN, with Bader's analysis of the density", "program": "our DFT code", "known_error": "In our tests on over 100 crystals, our DFT code's and VASP's mean charges of an element differed by 0.01 e in the median, and by about 0.3 e at most, in perchlorates, where our DFT code's match a calculation with all the electrons."}, "notes": ["Sites are numbered by element in the order of the structure's list, and are given only where an element's atoms differ by 0.05 e or more.", "A Bader charge is not an oxidation state: in a salt it's usually smaller, and in an alloy it also counts how the atoms share the space.", "Our own script averages the atoms' charges, and gives any maximum of the density on a bond between two like atoms of a non-metal or metalloid to those atoms.", "Electrons between the atoms, as in an electride, count as an atom's unless the density has a maximum there.", "The remaining notes are on the crystal's structure and ground state.", "r²SCAN puts the magnetic metals Cr, Fe and Co too low in energy beside many of their compounds, so one that has been made can seem unstable, most of all where that element is among its competing phases.", "r²SCAN can give a metal moments that are too large, or that the real one lacks, and can choose the wrong order."], "structure": {"cell": {"a": 10.09, "b": 7.588, "c": 5.262}, "sites": [["Ca", "4c", 0, 0.1638, 0.25], ["Fe", "8e", 0.3013, 0, 0], ["Ge", "4c", 0, 0.5645, 0.25], ["Ge", "8g", 0.178, 0.7943, 0.25]], "relaxed_in": "r²SCAN", "starting_structure": "a calculated one from the Alexandria database"}, "values": {"mean_charges_e": {"Ca": 1.38, "Fe": 0.09, "Ge": -0.52}, "charges_of_unlike_sites_e": {"Ge1": -0.33, "Ge2": -0.61}, "mean_basin_volumes_Å3": {"Ca": 14.1, "Fe": 13.2, "Ge": 20.1}}, "ground_state": {"method": "r²SCAN", "program": "our DFT code", "energy_above_hull_meV_per_atom": 167, "magnetic_order": "antiferromagnetic"}, "run_times": {"this_property": ["Our DFT code, r²SCAN single point with Bader charges (12 atoms, 480 k-points, spin-polarised): 2.5 min on 16 vCPUs (Intel Xeon)."]}}